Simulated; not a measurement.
{"formula": "ZrCrAs2", "space_group": "P-3m1", "property": "magnetocrystalline anisotropy and orbital moments", "method": {"name": "r²SCAN with spin–orbit coupling, in the projected form, by second variation, summed by tetrahedra", "program": "dft", "known_error": "On 20 ferromagnetic metals in our tests, given their measured structures and orders, it had the measured easy direction for 16 and the anisotropy constant within a factor of two for 10, but another order can reverse its sign. r²SCAN has no unique form for spins that can tilt. On 60 random magnets with small cells, in the DFT code but with smearing, older PAW data and coarser k-meshes, the spin–orbit part in its multicollinear form, which we trust less, differed from the projected form's by a median of 21%, and had the other sign for 6. In the projected form, second variation came within 10% of self-consistent runs for 56 of the 58 of those that had both."}, "notes": ["The anisotropy is for 0 K, and includes the dipolar energy. We haven't tested the orbital moments against measurements.", "The remaining notes are on the crystal's structure and ground state.", "r²SCAN puts the magnetic metals Cr, Fe and Co too low in energy beside many of their compounds, so one that has been made can seem unstable, most of all where that element is among its competing phases.", "r²SCAN can give a metal moments that are too large, or that the real one lacks, and can choose the wrong order."], "values": {"anisotropy_constant_MJ_per_m3": 0.28, "anisotropy_energy_meV_per_magnetic_atom": 0.13, "easy_axis": "c", "direction_is_clear_of_the_k_point_error": true, "orbital_moments_μB": {"spins along c": {"Cr": -0.012}, "spins along a": {"Cr": -0.007}}}, "structure": {"cell": {"a": 3.721, "c": 6.263}, "sites": [["Zr", "1a", 0, 0, 0], ["Cr", "1b", 0, 0, 0.5], ["As", "2d", "1/3", "2/3", 0.2752]], "relaxed_in": "r²SCAN", "starting_structure": "a calculated one, made by putting other elements into a structure from the Materials Project or the Crystallography Open Database and relaxing it with the learned potential PET-OMat"}, "ground_state": {"method": "r²SCAN", "program": "dft", "energy_above_hull_meV_per_atom": 15, "magnetic_order": "antiferromagnetic"}, "notes_on_the_results": {"notes": ["In the calculated order, spins are parallel out to 3.72 Å, and opposed in all of the Cr–Cr pairs at 6.26 Å and in none at 6.44 Å. The real crystal's pattern can be another.", "Spin–orbit coupling is added to the collinear state by second variation. In r²SCAN the spin moments within atomic spheres are Cr ±3.01, As ±0.08 μB.", "The easy axis is c. Spins at right angles to it, along a, cost 0.132 meV per magnetic atom more, so K = 0.283 MJ/m³, to within about 0.011 from the k-points and how they are summed.", "In meV per magnetic atom, the energy along a less that along c is made of +0.214 from spin–orbit coupling in second variation with smearing, +0.006 from removing the smearing and −0.087 from the dipolar fields between the atoms (without a sample's shape). Half the change in each element's spin–orbit energy is Zr +0.082, Cr +0.039, As +0.087. That splits what two elements cause together equally between them, and would add up to the first part if second order were exact.", "Orbital moments are means over a site's atoms, projected on orthogonalised (Löwdin) atomic orbitals, in second variation, and positive where parallel to the atom's spin.", "The dipolar part is summed over the spin density of the run without spin–orbit coupling. It leaves out each atom's field on itself, taking an atom to be all the points that lie nearest to it. With touching spheres as the atoms, it would be −0.088 meV per magnetic atom, in place of −0.087.", "In its projected form, r²SCAN sees the spin density only along the direction that is being tested, so a tilt of the spins away from that direction has no exchange field.", "The finest k-mesh has 2,400 points. The directions' energies are summed on it by tetrahedra, which have no smearing but converge more slowly with the k-mesh. The density, the spin and orbital moments and the elements' shares have a Gaussian smearing of 0.1 eV. The PAW data and the cutoff, of 528 eV, are the defaults of the DFT code."]}, "run_times": {"this_property": ["r²SCAN single point (8 atoms, 300 k-points, spin-polarised): 16 s on 4 vCPUs (Intel Xeon).", "NumPy and SciPy, dipolar sum over the spin density: 4 s on 4 vCPUs (Intel Xeon).", "r²SCAN single point with force-theorem magnetic anisotropy, continued from the converged state (8 atoms, 300 k-points, 2,400-point k-mesh for the non-self-consistent bands, spin-polarised): 2.8 min on 4 vCPUs (Intel Xeon).", "Together these used 13 vCPU-minutes."]}}